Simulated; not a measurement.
{"series": "GaN with n Zn on cation sites and n Hf on cation sites, in a cell of 48 formula units, stress-free", "what_changes": "the number n", "about": "These values are gathered from the members' own records, and the series may have further members that aren't given here. A pair of members is compared in the methods that have both. The methods disagree on it if two put it in opposite orders, each by more than any stated margin, and it's otherwise too close to tell if one is within that margin. Signs are counted likewise. A percentage is null where the mean size is within the margin. Agreement between methods doesn't show that they're right.", "quantities": [{"quantity": "the rock salt phase's energy over the wurtzite phase's, in meV per formula unit", "methods_and_checks": ["DFT, from structures that the learned potential PET-MAD proposed. Each semilocal functional has its own relaxations, and any other method is a single point on those of r²SCAN+rVV10. Rock salt's cations are always quasi-random. The nearest checks against measurements follow, for r²SCAN+rVV10. The dopant's share past which rock salt is lower than wurtzite, against where it first appears in films: 33% off on 4 values (mark 25%). This missed our marks. It's 49% against 35 to 40% in AlScN, 37% against 58% in ZnMgO, and 19% against 30% in AlCrN."], "members": [{"member": "n = 0 (Ga48N48)", "r²SCAN+rVV10": 891.3, "r²SCAN": 947.1, "PBEsol": 860.5, "LDA": 880.6, "HSE06": 955.1, "RPA@r²SCAN": 882.7}, {"member": "n = 2 (Ga44Zn2Hf2N48)", "r²SCAN+rVV10": 796.6, "r²SCAN": 852.4, "PBEsol": 767.7, "LDA": 785.0, "HSE06": 857.9}, {"member": "n = 4 (Ga40Zn4Hf4N48)", "r²SCAN+rVV10": 689.6, "r²SCAN": 745.6, "PBEsol": 663.8, "LDA": 677.8, "HSE06": 748.8}, {"member": "n = 6 (Ga36Zn6Hf6N48)", "r²SCAN+rVV10": 590.7, "r²SCAN": 647.0, "PBEsol": 568.7, "LDA": 579.4, "HSE06": 647.1}, {"member": "n = 8 (Ga32Zn8Hf8N48)", "r²SCAN+rVV10": 519.2, "r²SCAN": 575.6, "PBEsol": 499.6, "LDA": 508.1, "HSE06": 573.3}, {"member": "n = 12 (Ga24Zn12Hf12N48)", "r²SCAN+rVV10": 354.2, "r²SCAN": 409.9, "PBEsol": 343.0, "LDA": 347.4, "HSE06": 401.0}], "agreement": {"margin": 2.0, "all methods": {"on_each_member's_sign": {"agree": 6, "disagree": 0}, "on_each_pair's_order": {"agree": 15, "disagree": 0}}, "r²SCAN against r²SCAN+rVV10": {"on_each_member's_sign": {"agree": 6, "disagree": 0}, "on_each_pair's_order": {"agree": 15, "disagree": 0}, "mean_difference": 56.0, "mean_absolute_difference_as_percent_of_the_mean_size": 8.7, "mean_absolute_difference_in_changes_between_members_as_percent_of_their_mean_size": 0.1}, "PBEsol against r²SCAN+rVV10": {"on_each_member's_sign": {"agree": 6, "disagree": 0}, "on_each_pair's_order": {"agree": 15, "disagree": 0}, "mean_difference": -23.1, "mean_absolute_difference_as_percent_of_the_mean_size": 3.6, "mean_absolute_difference_in_changes_between_members_as_percent_of_their_mean_size": 3.6}, "LDA against r²SCAN+rVV10": {"on_each_member's_sign": {"agree": 6, "disagree": 0}, "on_each_pair's_order": {"agree": 15, "disagree": 0}, "mean_difference": -10.6, "mean_absolute_difference_as_percent_of_the_mean_size": 1.6, "mean_absolute_difference_in_changes_between_members_as_percent_of_their_mean_size": 0.8}, "HSE06 against r²SCAN+rVV10": {"on_each_member's_sign": {"agree": 6, "disagree": 0}, "on_each_pair's_order": {"agree": 15, "disagree": 0}, "mean_difference": 56.9, "mean_absolute_difference_as_percent_of_the_mean_size": 8.9, "mean_absolute_difference_in_changes_between_members_as_percent_of_their_mean_size": 3.0}}}, {"quantity": "the wurtzite phase's gap, in eV", "methods_and_checks": ["DFT, from structures that the learned potential PET-MAD proposed. Each semilocal functional has its own relaxations, and any other method is a single point on those of r²SCAN+rVV10. The gap counts a defect's level. The nearest checks against measurements follow. The HSE06 gap, against AlScN, AlBN, AlYN and ZnMgO films: 12% off on 13 values (mark 10%); the changes are 39% off; 7 of 8 go the right way. This missed our marks."], "members": [{"member": "n = 0 (Ga48N48)", "r²SCAN+rVV10": 2.37, "r²SCAN": 2.36, "PBEsol": 1.89, "LDA": 2.13, "HSE06": 3.26, "G₀W₀@r²SCAN": 3.6}, {"member": "n = 2 (Ga44Zn2Hf2N48)", "r²SCAN+rVV10": 2.21, "r²SCAN": 2.2, "PBEsol": 1.75, "LDA": 1.97, "HSE06": 3.11}, {"member": "n = 4 (Ga40Zn4Hf4N48)", "r²SCAN+rVV10": 2.03, "r²SCAN": 2.03, "PBEsol": 1.58, "LDA": 1.79, "HSE06": 2.91}, {"member": "n = 6 (Ga36Zn6Hf6N48)", "r²SCAN+rVV10": 1.66, "r²SCAN": 1.67, "PBEsol": 1.25, "LDA": 1.43, "HSE06": 2.54}, {"member": "n = 8 (Ga32Zn8Hf8N48)", "r²SCAN+rVV10": 1.68, "r²SCAN": 1.69, "PBEsol": 1.27, "LDA": 1.44, "HSE06": 2.54}, {"member": "n = 12 (Ga24Zn12Hf12N48)", "r²SCAN+rVV10": 1.69, "r²SCAN": 1.7, "PBEsol": 1.3, "LDA": 1.46, "HSE06": 2.51}], "agreement": {"margin": 0.03, "all methods": {"on_each_member's_sign": {"agree": 6, "disagree": 0}, "on_each_pair's_order": {"agree": 12, "disagree": 0, "too_close_to_tell": 3}}, "r²SCAN against r²SCAN+rVV10": {"on_each_member's_sign": {"agree": 6, "disagree": 0}, "on_each_pair's_order": {"agree": 12, "disagree": 0, "too_close_to_tell": 3}, "mean_difference": 0.00167, "mean_absolute_difference_as_percent_of_the_mean_size": 0.4, "mean_absolute_difference_in_changes_between_members_as_percent_of_their_mean_size": 3.1}, "PBEsol against r²SCAN+rVV10": {"on_each_member's_sign": {"agree": 6, "disagree": 0}, "on_each_pair's_order": {"agree": 12, "disagree": 0, "too_close_to_tell": 3}, "mean_difference": -0.433, "mean_absolute_difference_as_percent_of_the_mean_size": 22.3, "mean_absolute_difference_in_changes_between_members_as_percent_of_their_mean_size": 11.7}, "LDA against r²SCAN+rVV10": {"on_each_member's_sign": {"agree": 6, "disagree": 0}, "on_each_pair's_order": {"agree": 12, "disagree": 0, "too_close_to_tell": 3}, "mean_difference": -0.237, "mean_absolute_difference_as_percent_of_the_mean_size": 12.2, "mean_absolute_difference_in_changes_between_members_as_percent_of_their_mean_size": 1.5}, "HSE06 against r²SCAN+rVV10": {"on_each_member's_sign": {"agree": 6, "disagree": 0}, "on_each_pair's_order": {"agree": 12, "disagree": 0, "too_close_to_tell": 3}, "mean_difference": 0.872, "mean_absolute_difference_as_percent_of_the_mean_size": 44.9, "mean_absolute_difference_in_changes_between_members_as_percent_of_their_mean_size": 8.9}}}, {"quantity": "the barrier to uniform reversal by the layered hexagonal structure, in meV per formula unit", "methods_and_checks": ["DFT, from structures that the learned potential PET-MAD proposed. Each semilocal functional has its own relaxations, and any other method is a single point on those of r²SCAN+rVV10. A barrier is its top over the starting state, so it leaves out the larger climb from any lower structure on the way. Barriers have no measured values. The nearest checks against measurements follow, for r²SCAN+rVV10. The steepest slope of a uniform reversal's energy against its polarisation, in stress-free cells, against alloy films' coercive fields: 4.0 times as large on 9 values (mark 50%). This missed our marks. In clamped AlScN it's 6 times. Films switch by nuclei and moving walls. That slope's relative changes, against those of coercive fields: the changes are 39% off; 12 of 14 go the right way. This met our marks."], "members": [{"member": "n = 0 (Ga48N48)", "r²SCAN+rVV10": 490.2, "r²SCAN": 495.4, "PBEsol": 468.1, "LDA": 487.0, "HSE06": 489.7, "RPA@r²SCAN": 488.3}, {"member": "n = 2 (Ga44Zn2Hf2N48)", "r²SCAN+rVV10": 429.3, "r²SCAN": 435.3, "PBEsol": 408.4, "LDA": 424.6, "HSE06": 429.3}, {"member": "n = 4 (Ga40Zn4Hf4N48)", "r²SCAN+rVV10": 363.5, "r²SCAN": 370.0, "PBEsol": 344.7, "LDA": 358.3, "HSE06": 363.9}, {"member": "n = 6 (Ga36Zn6Hf6N48)", "r²SCAN+rVV10": 313.2, "r²SCAN": 320.4, "PBEsol": 295.9, "LDA": 307.1, "HSE06": 314.0}, {"member": "n = 8 (Ga32Zn8Hf8N48)", "r²SCAN+rVV10": 281.8, "r²SCAN": 290.1, "PBEsol": 265.5, "LDA": 274.8, "HSE06": 283.2}, {"member": "n = 12 (Ga24Zn12Hf12N48)", "r²SCAN+rVV10": 191.8, "r²SCAN": 201.1, "PBEsol": 178.4, "LDA": 184.2, "HSE06": 193.2}], "agreement": {"margin": 2.0, "all methods": {"on_each_member's_sign": {"agree": 6, "disagree": 0}, "on_each_pair's_order": {"agree": 15, "disagree": 0}}, "r²SCAN against r²SCAN+rVV10": {"on_each_member's_sign": {"agree": 6, "disagree": 0}, "on_each_pair's_order": {"agree": 15, "disagree": 0}, "mean_difference": 7.08, "mean_absolute_difference_as_percent_of_the_mean_size": 2.1, "mean_absolute_difference_in_changes_between_members_as_percent_of_their_mean_size": 1.4}, "PBEsol against r²SCAN+rVV10": {"on_each_member's_sign": {"agree": 6, "disagree": 0}, "on_each_pair's_order": {"agree": 15, "disagree": 0}, "mean_difference": -18.1, "mean_absolute_difference_as_percent_of_the_mean_size": 5.3, "mean_absolute_difference_in_changes_between_members_as_percent_of_their_mean_size": 3.0}, "LDA against r²SCAN+rVV10": {"on_each_member's_sign": {"agree": 6, "disagree": 0}, "on_each_pair's_order": {"agree": 15, "disagree": 0}, "mean_difference": -5.63, "mean_absolute_difference_as_percent_of_the_mean_size": 1.6, "mean_absolute_difference_in_changes_between_members_as_percent_of_their_mean_size": 1.5}, "HSE06 against r²SCAN+rVV10": {"on_each_member's_sign": {"agree": 6, "disagree": 0}, "on_each_pair's_order": {"agree": 15, "disagree": 0}, "mean_difference": 0.583, "mean_absolute_difference_as_percent_of_the_mean_size": 0.2, "mean_absolute_difference_in_changes_between_members_as_percent_of_their_mean_size": 0.7}}}, {"quantity": "the barrier on the lowest free path found, in meV per formula unit", "methods_and_checks": ["DFT, from structures that the learned potential PET-MAD proposed. Each semilocal functional has its own relaxations, and any other method is a single point on those of r²SCAN+rVV10. A barrier is its top over the starting state, so it leaves out the larger climb from any lower structure on the way. On a free path the rows of atoms needn't reverse in step, so its barrier depends on the cell's size. The main method is r²SCAN+rVV10. The other methods have only the saddle that is highest in the main one. Barriers have no measured values. The nearest checks against measurements follow, for r²SCAN+rVV10. The steepest slope of a uniform reversal's energy against its polarisation, in stress-free cells, against alloy films' coercive fields: 4.0 times as large on 9 values (mark 50%). This missed our marks. In clamped AlScN it's 6 times. Films switch by nuclei and moving walls. That slope's relative changes, against those of coercive fields: the changes are 39% off; 12 of 14 go the right way. This met our marks."], "members": [{"member": "n = 0 (Ga48N48)", "r²SCAN+rVV10": 126.2, "r²SCAN": 120.0, "PBEsol": 118.5, "LDA": 126.6, "HSE06": 116.4}, {"member": "n = 2 (Ga44Zn2Hf2N48)", "r²SCAN+rVV10": 116.6, "r²SCAN": 110.1, "PBEsol": 109.3, "LDA": 117.1, "HSE06": 106.3}, {"member": "n = 4 (Ga40Zn4Hf4N48)", "r²SCAN+rVV10": 102.5, "r²SCAN": 96.8, "PBEsol": 96.0, "LDA": 102.7, "HSE06": 93.0}, {"member": "n = 6 (Ga36Zn6Hf6N48)", "r²SCAN+rVV10": 92.9, "r²SCAN": 87.5, "PBEsol": 87.0, "LDA": 93.1, "HSE06": 83.6}, {"member": "n = 8 (Ga32Zn8Hf8N48)", "r²SCAN+rVV10": 87.3, "r²SCAN": 81.5, "PBEsol": 81.4, "LDA": 87.9, "HSE06": 77.0}, {"member": "n = 12 (Ga24Zn12Hf12N48)", "r²SCAN+rVV10": 77.1, "r²SCAN": 72.4, "PBEsol": 71.3, "LDA": 76.0, "HSE06": 68.6}], "agreement": {"margin": 2.0, "all methods": {"on_each_member's_sign": {"agree": 6, "disagree": 0}, "on_each_pair's_order": {"agree": 15, "disagree": 0}}, "r²SCAN against r²SCAN+rVV10": {"on_each_member's_sign": {"agree": 6, "disagree": 0}, "on_each_pair's_order": {"agree": 15, "disagree": 0}, "mean_difference": -5.72, "mean_absolute_difference_as_percent_of_the_mean_size": 5.7, "mean_absolute_difference_in_changes_between_members_as_percent_of_their_mean_size": 3.4}, "PBEsol against r²SCAN+rVV10": {"on_each_member's_sign": {"agree": 6, "disagree": 0}, "on_each_pair's_order": {"agree": 15, "disagree": 0}, "mean_difference": -6.52, "mean_absolute_difference_as_percent_of_the_mean_size": 6.5, "mean_absolute_difference_in_changes_between_members_as_percent_of_their_mean_size": 4.2}, "LDA against r²SCAN+rVV10": {"on_each_member's_sign": {"agree": 6, "disagree": 0}, "on_each_pair's_order": {"agree": 15, "disagree": 0}, "mean_difference": 0.133, "mean_absolute_difference_as_percent_of_the_mean_size": 0.5, "mean_absolute_difference_in_changes_between_members_as_percent_of_their_mean_size": 2.8}, "HSE06 against r²SCAN+rVV10": {"on_each_member's_sign": {"agree": 6, "disagree": 0}, "on_each_pair's_order": {"agree": 15, "disagree": 0}, "mean_difference": -9.62, "mean_absolute_difference_as_percent_of_the_mean_size": 9.6, "mean_absolute_difference_in_changes_between_members_as_percent_of_their_mean_size": 3.6}}}, {"quantity": "the polarisation that reverses by the layered hexagonal structure, in μC/cm²", "methods_and_checks": ["DFT, from structures that the learned potential PET-MAD proposed. Each semilocal functional has its own relaxations, and any other method is a single point on those of r²SCAN+rVV10. The nearest checks against measurements follow, for r²SCAN+rVV10. The polarisation, against the remanent one of AlScN, AlBN, AlYN, AlGdN, GaScN and ZnMgO films: 7% off on 15 values (mark 10%); the changes are 37% off; 6 of 6 go the right way. This met our marks."], "members": [{"member": "n = 0 (Ga48N48)", "r²SCAN+rVV10": 134.2, "r²SCAN": 133.5, "PBEsol": 133.7, "LDA": 136.6}, {"member": "n = 2 (Ga44Zn2Hf2N48)", "r²SCAN+rVV10": 131.8, "r²SCAN": 131.1, "PBEsol": 131.5, "LDA": 134.2}, {"member": "n = 4 (Ga40Zn4Hf4N48)", "r²SCAN+rVV10": 127.5, "r²SCAN": 127.0, "PBEsol": 127.3, "LDA": 129.9}, {"member": "n = 6 (Ga36Zn6Hf6N48)", "r²SCAN+rVV10": 124.9, "r²SCAN": 124.5, "PBEsol": 124.8, "LDA": 127.2}, {"member": "n = 8 (Ga32Zn8Hf8N48)", "r²SCAN+rVV10": 123.2, "r²SCAN": 122.9, "PBEsol": 123.2, "LDA": 125.6}, {"member": "n = 12 (Ga24Zn12Hf12N48)", "r²SCAN+rVV10": 115.6, "r²SCAN": 116.0, "PBEsol": 115.8, "LDA": 117.6}], "agreement": {"margin": 0.3, "all methods": {"on_each_member's_sign": {"agree": 6, "disagree": 0}, "on_each_pair's_order": {"agree": 15, "disagree": 0}}, "r²SCAN against r²SCAN+rVV10": {"on_each_member's_sign": {"agree": 6, "disagree": 0}, "on_each_pair's_order": {"agree": 15, "disagree": 0}, "mean_difference": -0.367, "mean_absolute_difference_as_percent_of_the_mean_size": 0.4, "mean_absolute_difference_in_changes_between_members_as_percent_of_their_mean_size": 5.6}, "PBEsol against r²SCAN+rVV10": {"on_each_member's_sign": {"agree": 6, "disagree": 0}, "on_each_pair's_order": {"agree": 15, "disagree": 0}, "mean_difference": -0.15, "mean_absolute_difference_as_percent_of_the_mean_size": 0.2, "mean_absolute_difference_in_changes_between_members_as_percent_of_their_mean_size": 3.7}, "LDA against r²SCAN+rVV10": {"on_each_member's_sign": {"agree": 6, "disagree": 0}, "on_each_pair's_order": {"agree": 15, "disagree": 0}, "mean_difference": 2.32, "mean_absolute_difference_as_percent_of_the_mean_size": 1.8, "mean_absolute_difference_in_changes_between_members_as_percent_of_their_mean_size": 1.9}}}]}